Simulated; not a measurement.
{"formula": "Li3Ni2Co2O8", "space_group": "P-1", "property": "effective masses", "method": {"name": "r²SCAN+U without spin–orbit coupling or phonons, as the bare bands' conductivity masses, averaged over each edge's carriers at 300 K", "program": "The DFT code and BoltzTraP2 26.3.1"}, "notes": ["A carrier's mass is the harmonic mean over directions.", "The distance to the next band is the least at one k-point, among the states within 0.1 eV of the edge.", "A density-of-states mass is that of one band with both spins which would hold as many carriers.", "The moments are held in their order, which a real crystal may have lost at 300 K. Another order, even of nearly the same energy, can halve or double a heavy mass.", "These masses can depend strongly on the U, and with the same U two codes differed by a quarter in one of our tests. Real carriers in such a crystal may hop as small polarons, which are left out.", "Coordinates of k are in the reciprocal axes of the conventional cell.", "The remaining notes are on the crystal's structure and ground state.", "In our tests on oxides, the gap in r²SCAN with a U missed measured ones by 0.5 eV on average, and was about as often too wide as too narrow.", "r²SCAN+U can choose the wrong magnetic order, or give one to a crystal that really has none."], "caution": "Some of these results are doubtful; see the notes after them.", "structure": {"cell": {"a": 5.616, "b": 5.762, "c": 5.728, "alpha": 60.01, "beta": 60.45, "gamma": 61.28}, "sites": [["Li", "1a", 0, 0, 0], ["Li", "1e", 0.5, 0.5, 0], ["Li", "1f", 0.5, 0, 0.5], ["Ni", "1b", 0, 0, 0.5], ["Ni", "1c", 0, 0.5, 0], ["Co", "1g", 0, 0.5, 0.5], ["Co", "1h", 0.5, 0.5, 0.5], ["O", "2i", 0.2063, 0.2916, 0.2605], ["O", "2i", 0.2493, 0.714, 0.2872], ["O", "2i", 0.2493, 0.2693, 0.7204], ["O", "2i", 0.259, 0.7154, 0.74]], "relaxed_in": "r²SCAN+U (U = 2.4 eV on Ni and 2.3 eV on Co)", "starting_structure": "a calculated one from the Materials Project"}, "values": {"electron_mass_mₑ": 5.0, "electron_masses_by_direction_mₑ": {"at 11° from [011]": 3.8, "at 18° from [1−10]": 5.2, "at 18° from the normal to the ab plane": 6.7}, "electron_density_of_states_mass_mₑ": 6.2, "effective_density_of_conduction_states_at_300_K_per_cm3": 3.8e+20, "conduction_bottom_at": "near k = (0.62, 0.39, 0.11)", "distance_to_the_next_conduction_band_of_its_spin_eV": 0.02, "distance_to_the_conduction_bottom_of_the_other_spin_eV": 0.3, "hole_mass_mₑ": 1.4, "hole_masses_by_direction_mₑ": {"at 18° from [1−1−1]": 0.79, "at 18° from [11−1]": 2.1, "at 19° from [1−11]": 2.6}, "hole_density_of_states_mass_mₑ": 1.0, "effective_density_of_valence_states_at_300_K_per_cm3": 2.5e+19, "valence_top_at": "Γ", "distance_to_the_next_valence_band_of_its_spin_eV": 0.25, "distance_to_the_valence_top_of_the_other_spin_eV": 1.04}, "ground_state": {"method": "r²SCAN+U", "program": "dft", "energy_above_hull_meV_per_atom": 63, "magnetic_order": "ferrimagnetic"}, "notes_on_the_results": {"notes": ["HSE06 puts the conduction bottom near k = (0.25, 0.55, 0.05), so the electrons' masses may differ from these.", "The real crystal may be a metal, without these band edges.", "The remaining notes are on the crystal's structure and ground state.", "Another structure of this formula, one from the Materials Project in space group P-1 too, with much the same sites but 4% smaller in volume, lies 18 meV per atom below the crystal."], "on_the_method": {"known_error": "We have no test on magnets or on bands as narrow as its electrons', whose masses depend strongly on the functional and the U, and whose real carriers often hop as small polarons."}}, "run_times": {"this_property": ["r²SCAN+U single point with band energies, 6 runs (15 atoms, 7×7×7 k-mesh, spin-polarised): from 18 s (bands at 305 k-points) to 40 s (bands at 197 k-points) on 16 vCPUs, summing to 2.5 min.", "BoltzTraP2, band interpolation and Boltzmann transport (15 atoms, 6 bands, 724 irreducible k-points): 15 s on 4 vCPUs (AMD EPYC).", "Together these used 41 vCPU-minutes."]}}